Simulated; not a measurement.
{"formula": "LaAg2GeSi", "space_group": "I4mm", "property": "plasma frequency and Fermi velocity", "method": {"name": "r²SCAN", "program": "The DFT code and BoltzTraP2 26.3.1", "known_error": "In our tests on 28 metals, its plasma frequencies missed the measured ones by 13% in the median and were mostly too high, most of all in the magnets Fe and FeSn, at 1.7 and 2.6 times the measured."}, "notes": ["BoltzTraP2 interpolated the bands from 180 irreducible k-points. The sums over the Fermi surface are at 300 K, without spin–orbit coupling. The plasma frequency is Drude's, unscreened. All electrons are taken to have one mean free path λ, which isn't calculated. Correlations that make electrons heavier are left out."], "values": {"plasma_frequency_eV": 4.22, "rms_fermi_velocity_1e5_m_per_s": 7.56, "resistivity_times_mean_free_path_1e-16_ohm_m2": 21.6, "lowest_plasma_frequency_eV": 3.99, "highest_plasma_frequency_eV": 4.33, "resistivity_times_mean_free_path_along_best_axis_1e-16_ohm_m2": 20.8, "resistivity_times_mean_free_path_along_worst_axis_1e-16_ohm_m2": 22.0}, "structure": {"cell": {"a": 4.336, "c": 10.809}, "sites": [["La", "2a", 0, 0, 0], ["Ag", "4b", 0, 0.5, 0.2462], ["Ge", "2a", 0, 0, 0.3936], ["Si", "2a", 0, 0, 0.6151]], "relaxed_in": "r²SCAN", "starting_structure": "a calculated one from the Open Quantum Materials Database"}, "ground_state": {"method": "r²SCAN", "program": "dft", "energy_above_hull_meV_per_atom": 0, "magnetic_order": "none"}, "notes_on_the_results": {"notes": ["The plasma frequency is 4.33 eV in the ab plane and 3.99 along c, with a root mean square of 4.22. On their own k-mesh, these sums have 0.24 states per eV and atom at the Fermi level.", "The resistivity times λ is 22.0 × 10⁻¹⁶ Ω m² in the ab plane and 20.8 along c, with a harmonic mean of 21.6."]}, "run_times": {"this_property": ["r²SCAN single point with band energies, 3 runs (5 atoms, 512 k-points): from 21 s (bands at 89 k-points) to 26 s (bands at 320 k-points) on 4 vCPUs (AMD EPYC), summing to 68 s.", "BoltzTraP2, band interpolation and Boltzmann transport, 2 runs (5 atoms, 3 bands): 11 s (180 irreducible k-points) and 12 s (89 irreducible k-points) on 4 vCPUs (AMD EPYC).", "Together these used 6.1 vCPU-minutes."]}}